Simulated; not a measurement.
{"formula": "KNa3Au2As2", "space_group": "Pm", "property": "effective masses", "method": {"name": "r²SCAN without spin–orbit coupling or phonons, as the bare bands' conductivity masses, averaged over each edge's carriers at 300 K", "program": "The DFT code and BoltzTraP2 26.3.1", "known_error": "In our tests against HSE06 with spin–orbit coupling, r²SCAN's mean masses were 8% off for the electrons of 12 semiconductors and 13% off for the holes of nine, which were mostly too light."}, "notes": ["A carrier's mass is the harmonic mean over directions.", "The distance to the next band is the least at one k-point, among the states within 0.1 eV of the edge.", "Spin–orbit coupling on its heavy atoms can change the masses markedly.", "Coordinates of k are in the reciprocal axes of the conventional cell.", "The remaining notes are on the crystal's structure and ground state.", "With spin–orbit coupling a gap in r²SCAN is usually too narrow, so it needn't be nearer the real one than the gap without."], "values": {"electron_mass_mₑ": 0.22, "electron_masses_by_direction_mₑ": {"along b": 0.098, "at 5° from c": 0.49, "at 5° from the normal to the bc plane": 0.81}, "electron_density_of_states_mass_mₑ": 0.33, "effective_density_of_conduction_states_at_300_K_per_cm3": 4.7e+18, "conduction_bottom_at": "Γ", "distance_to_the_next_conduction_band_eV": 0.63, "hole_mass_mₑ": 0.86, "hole_masses_by_direction_mₑ": {"along b": 0.48, "at 5° from c": 1.1, "at 5° from the normal to the bc plane": 2.1}, "hole_density_of_states_mass_mₑ": 1.1, "effective_density_of_valence_states_at_300_K_per_cm3": 3e+19, "valence_top_at": "zone-boundary point k = (0.5, 0, −0.5)", "distance_to_the_next_valence_band_eV": 0.09}, "structure": {"cell": {"a": 5.703, "b": 5.851, "c": 6.001, "beta": 103.28}, "sites": [["K", "1a", 0, 0, 0], ["Na", "1a", 0.3561, 0, 0.6517], ["Na", "1b", 0.0693, 0.5, 0.3382], ["Na", "1b", 0.7004, 0.5, 0.6774], ["Au", "2c", 0.5371, 0.2531, 0.1694], ["As", "1a", 0.7951, 0, 0.4618], ["As", "1b", 0.2611, 0.5, 0.8786]], "relaxed_in": "r²SCAN", "starting_structure": "a calculated one from the Open Quantum Materials Database"}, "ground_state": {"method": "r²SCAN", "program": "dft", "energy_above_hull_meV_per_atom": 26, "magnetic_order": "none"}, "notes_on_the_results": {"notes": ["The remaining notes are on the crystal's structure and ground state.", "At its size, the gap in r²SCAN is typically 20 to 40% too narrow, by our tests, and can be under half the real one."]}, "run_times": {"this_property": ["r²SCAN single point with band energies (8 atoms, 120 k-points, bands at 87 k-points): 34 s on 4 vCPUs (Intel Xeon).", "r²SCAN single point with band energies, 4 runs (8 atoms, 120 k-points): from 18 s (bands at 284 k-points) to 30 s (bands at 320 k-points) on 16 vCPUs (Intel Xeon), summing to 93 s.", "BoltzTraP2, band interpolation and Boltzmann transport (8 atoms, 3 bands, 591 irreducible k-points): 6 s on 4 vCPUs (AMD EPYC).", "Together these used 27 vCPU-minutes."]}}